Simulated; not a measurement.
{"formula": "C16H16ClNO2S", "space_group": "P-1", "property": "band gap", "method": {"name": "HSE06, without phonons or spin–orbit coupling, but for the values that name the coupling", "program": "dft", "known_error": ""}, "notes": ["HSE06's band edges were sought on its k-mesh, at points where the ground state's bands lie at or near their edges, and where its own levels pointed to a narrower gap. So a place that symmetry doesn't fix is usually taken from those bands, and is only rough.", "Coordinates of k are in the reciprocal axes of the conventional cell."], "structure": {"cell": {"a": 7.258, "b": 10.052, "c": 10.692, "alpha": 88.64, "beta": 78.26, "gamma": 70.77}, "sites": [["C", "2i", 0.0707, 0.2185, 0.1241], ["C", "2i", 0.0662, 0.8662, 0.8431], ["C", "2i", 0.0726, 0.9371, 0.7287], ["C", "2i", 0.1877, 0.878, 0.9246], ["C", "2i", 0.1984, 0.6419, 0.2421], ["C", "2i", 0.203, 0.0121, 0.6941], ["C", "2i", 0.2063, 0.5968, 0.3649], ["C", "2i", 0.2872, 0.3823, 0.7857], ["C", "2i", 0.2835, 0.5444, 0.1389], ["C", "2i", 0.3008, 0.455, 0.3888], ["C", "2i", 0.3169, 0.955, 0.8925], ["C", "2i", 0.3257, 0.0199, 0.7765], ["C", "2i", 0.3762, 0.4036, 0.1607], ["C", "2i", 0.3858, 0.3587, 0.2837], ["C", "2i", 0.3891, 0.2684, 0.6826], ["C", "2i", 0.3936, 0.2889, 0.5567], ["H", "2i", -0.0287, 0.9354, 0.6674], ["H", "2i", 0.0612, 0.266, 0.0318], ["H", "2i", 0.0357, 0.3026, 0.197], ["H", "2i", 0.1261, 0.4248, 0.7904], ["H", "2i", 0.1276, 0.7528, 0.2288], ["H", "2i", 0.181, 0.8285, 1.0158], ["H", "2i", 0.2251, 0.1522, 0.121], ["H", "2i", 0.2105, 0.0629, 0.6036], ["H", "2i", 0.2355, 0.4985, 0.5803], ["H", "2i", 0.3112, 0.3428, 0.8788], ["H", "2i", 0.2785, 0.5785, 0.0424], ["H", "2i", 0.3474, 0.4695, 0.7695], ["H", "2i", 0.41, 0.9624, 0.9571], ["H", "2i", 0.4427, 0.3266, 0.0811], ["H", "2i", 0.4585, 0.2482, 0.2979], ["H", "2i", 0.47, 0.2026, 0.4862], ["O", "2i", 0.3584, 0.9825, 0.3878], ["O", "2i", 0.4049, 0.8892, 0.1653], ["N", "2i", 0.3055, 0.418, 0.5141], ["S", "2i", 0.4892, 0.9006, 0.2748], ["Cl", "2i", 0.1006, 0.7191, 0.4935]], "relaxed_in": "r²SCAN+rVV10", "starting_structure": "a measured one from the Crystallography Open Database"}, "values": {"band_gap_eV": 3.86, "gap_type": "indirect, but nearly direct", "valence_top_at": "near k = (0.35, −0.11, 0.07)", "conduction_bottom_at": "near k = (0.24, 0.49, −0.4)", "least_direct_gap_eV": 3.89, "least_direct_gap_at": "zone-boundary point k = (0.5, 0.5, 0)", "band_gap_with_spin_orbit_eV": 3.86}, "ground_state": {"method": "r²SCAN+rVV10", "program": "dft", "energy_above_hull_meV_per_atom": 225, "band_gap_eV": 3.13, "magnetic_order": "none"}, "notes_on_the_results": {"notes": ["Spin–orbit coupling doesn't change the gap in r²SCAN on this structure, and so is taken not to change HSE06's.", "The remaining notes are on the crystal's structure and ground state.", "Its volume ends 10% smaller than in the measured structure from which it began. The calculation leaves out thermal and zero-point expansion."]}, "run_times": {"this_property": ["HSE06 single point with band energies (74 atoms, 12 k-points, bands at 9 k-points): 87 s on 32 vCPUs (Intel Xeon).", "r²SCAN single point, 2 runs (74 atoms): 16 s (18 k-points) and 43 s (60 k-points) on 16 vCPUs (Intel Xeon).", "r²SCAN single point with band energies, 2 runs (74 atoms, 18 k-points): 55 s (bands at 87 k-points) and 67 s (bands at 84 k-points) on 16 vCPUs (Intel Xeon).", "r²SCAN+SOC single point with band energies (74 atoms, 18 k-points, with a search for the band edges over many further k-points): 50 s on 16 vCPUs (Intel Xeon).", "Together these used 1.8 vCPU-hours.", "Of these, the runs added for a study of the band edges with spin–orbit coupling (methods run: r²SCAN, r²SCAN+SOC) used 62 vCPU-minutes.", "A calculation may also rest on runs that weren't added for it."]}}